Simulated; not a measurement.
{"formula": "Cs4Bi2CdCl12", "space_group": "R-3m", "property": "infrared spectrum", "method": {"name": "r²SCAN+rVV10, from the harmonic vibrations at Γ and the Born charges, with the response to a field in r²SCAN", "program": "dft", "known_error": "In our tests of r²SCAN on 200 measured infrared and Raman lines of 41 crystals, half of the frequencies were within 1.6% and nine in ten within 7%, soft ones worst, but no intensity was compared with a measurement."}, "notes": ["By symmetry, the optical modes are 7A1g + 9Eg, seen in Raman spectra alone; 7A2u + 9Eu, seen in infrared spectra alone; and 2A1u + 2A2g, seen in neither.", "Only a few kinds of bond are examined in naming a mode's motion, so it may also stretch others.", "The lines are at their harmonic, transverse frequencies. Stability away from Γ wasn't calculated. Intensities are areas, averaged over directions and for a mole of the formula as it's written. A relative one has the largest as 100, and is null where symmetry forbids the line. Brackets give the direction of the field that is absorbed. Only the main shares of the kinetic energy are given.", "The values leave out spin–orbit coupling.", "The remaining notes are on the crystal's structure and ground state.", "Without spin–orbit coupling, the gap in r²SCAN+rVV10 of a compound of Pb, Bi or Po can be far wider than the real one, as it is in PbTe and Bi₂Te₃.", "With spin–orbit coupling a gap in r²SCAN+rVV10 is usually too narrow, so it needn't be nearer the real one than the gap without."], "caution": "Some of these results are doubtful; see the notes after them.", "values": {"infrared_active_lines": 16, "strongest_line_cm-1": 223, "its_intensity_km_per_mol": 1489, "total_intensity_km_per_mol": 3206, "highest_polar_longitudinal_frequency_cm-1": 293, "lines": [{"frequency_cm-1": 14, "symmetry": "Eg", "relative_intensity": null, "raman_active": true, "kinetic_energy": "Cl 97%"}, {"frequency_cm-1": 23, "symmetry": "A2g", "relative_intensity": null, "raman_active": false, "kinetic_energy": "Cl 100%"}, {"frequency_cm-1": 35, "symmetry": "Eg", "relative_intensity": null, "raman_active": true, "kinetic_energy": "Cs 57%, Bi 22%, Cl 21%"}, {"frequency_cm-1": 40, "symmetry": "Eu (⊥ c)", "relative_intensity": 0, "raman_active": false, "kinetic_energy": "Cs 82%, Cl 16%"}, {"frequency_cm-1": 41, "symmetry": "A1g", "relative_intensity": null, "raman_active": true, "kinetic_energy": "Cs 97%"}, {"frequency_cm-1": 43, "symmetry": "A2u (∥ c)", "relative_intensity": 0, "raman_active": false, "kinetic_energy": "Cs 82%"}, {"frequency_cm-1": 46, "symmetry": "Eg", "relative_intensity": null, "raman_active": true, "kinetic_energy": "Cs 98%"}, {"frequency_cm-1": 46, "symmetry": "A1g", "relative_intensity": null, "raman_active": true, "kinetic_energy": "Cs 90%"}, {"frequency_cm-1": 50, "symmetry": "Eu (⊥ c)", "relative_intensity": 5, "raman_active": false, "kinetic_energy": "Cs 63%, Bi 22%"}, {"frequency_cm-1": 54, "symmetry": "A2u (∥ c)", "relative_intensity": 5, "raman_active": false, "kinetic_energy": "Cs 76%"}, {"frequency_cm-1": 56, "symmetry": "Eg", "relative_intensity": null, "raman_active": true, "kinetic_energy": "Cs 39%, Cl 38%, Bi 23%"}, {"frequency_cm-1": 59, "symmetry": "A1u", "relative_intensity": null, "raman_active": false, "kinetic_energy": "Cl 100%"}, {"frequency_cm-1": 60, "symmetry": "Eu (⊥ c)", "relative_intensity": 1, "raman_active": false, "kinetic_energy": "Cl 81%, Cs 15%"}, {"frequency_cm-1": 62, "symmetry": "A2g", "relative_intensity": null, "raman_active": false, "kinetic_energy": "Cl 100%"}, {"frequency_cm-1": 69, "symmetry": "A1g", "relative_intensity": null, "raman_active": true, "kinetic_energy": "Bi 61%, Cl 28%"}, {"frequency_cm-1": 77, "symmetry": "A1u", "relative_intensity": null, "raman_active": false, "kinetic_energy": "Cl 100%"}, {"frequency_cm-1": 78, "symmetry": "Eg", "relative_intensity": null, "raman_active": true, "kinetic_energy": "Cl 66%, Bi 33%"}, {"frequency_cm-1": 78, "symmetry": "Eu (⊥ c)", "relative_intensity": 0, "raman_active": false, "kinetic_energy": "Cl 99%"}, {"frequency_cm-1": 90, "symmetry": "Eu (⊥ c)", "relative_intensity": 31, "raman_active": false, "kinetic_energy": "Cl 81%"}, {"frequency_cm-1": 95, "symmetry": "A2u (∥ c)", "relative_intensity": 14, "raman_active": false, "kinetic_energy": "Cl 76%, Bi 18%"}, {"frequency_cm-1": 104, "symmetry": "Eg", "relative_intensity": null, "raman_active": true, "kinetic_energy": "Cl 97%"}, {"frequency_cm-1": 105, "symmetry": "A2u (∥ c)", "relative_intensity": 0, "raman_active": false, "kinetic_energy": "Cd 51%, Cl 43%"}, {"frequency_cm-1": 106, "symmetry": "Eu (⊥ c)", "relative_intensity": 1, "raman_active": false, "kinetic_energy": "Cl 74%, Cd 24%"}, {"frequency_cm-1": 113, "symmetry": "A1g", "relative_intensity": null, "raman_active": true, "kinetic_energy": "Cl 97%"}, {"frequency_cm-1": 117, "symmetry": "Eu (⊥ c)", "relative_intensity": 0, "raman_active": false, "kinetic_energy": "Cd 47%, Cl 35%, Bi 18%"}, {"frequency_cm-1": 119, "symmetry": "Eg", "relative_intensity": null, "raman_active": true, "kinetic_energy": "Cl 99%"}, {"frequency_cm-1": 126, "symmetry": "A1g", "relative_intensity": null, "raman_active": true, "kinetic_energy": "Cl 87%"}, {"frequency_cm-1": 131, "symmetry": "A2u (∥ c)", "relative_intensity": 0, "raman_active": false, "kinetic_energy": "Cl 61%, Cd 23%"}, {"frequency_cm-1": 174, "symmetry": "Eg", "relative_intensity": null, "raman_active": true, "kinetic_energy": "Cl 91%", "motion": "stretches Bi–Cl and Cd–Cl"}, {"frequency_cm-1": 223, "symmetry": "Eu (⊥ c)", "relative_intensity": 100, "raman_active": false, "kinetic_energy": "Cl 86%", "motion": "stretches Bi–Cl and Cd–Cl"}, {"frequency_cm-1": 227, "symmetry": "A2u (∥ c)", "relative_intensity": 52, "raman_active": false, "kinetic_energy": "Cl 84%", "motion": "stretches Bi–Cl and Cd–Cl"}, {"frequency_cm-1": 249, "symmetry": "Eg", "relative_intensity": null, "raman_active": true, "kinetic_energy": "Cl 91%", "motion": "stretches Bi–Cl"}, {"frequency_cm-1": 262, "symmetry": "Eu (⊥ c)", "relative_intensity": 5, "raman_active": false, "kinetic_energy": "Cl 90%", "motion": "stretches Bi–Cl"}, {"frequency_cm-1": 280, "symmetry": "A1g", "relative_intensity": null, "raman_active": true, "kinetic_energy": "Cl 89%", "motion": "stretches Bi–Cl"}, {"frequency_cm-1": 293, "symmetry": "A2u (∥ c)", "relative_intensity": 0, "raman_active": false, "kinetic_energy": "Cl 93%", "motion": "stretches Bi–Cl"}, {"frequency_cm-1": 297, "symmetry": "A1g", "relative_intensity": null, "raman_active": true, "kinetic_energy": "Cl 97%", "motion": "stretches Bi–Cl"}]}, "structure": {"cell": {"a": 7.524, "c": 37.013}, "sites": [["Cs", "6c", 0, 0, 0.1258], ["Cs", "6c", 0, 0, 0.3765], ["Bi", "6c", 0, 0, 0.2454], ["Cd", "3a", 0, 0, 0], ["Cl", "18h", 0.1624, 0.8376, 0.9595], ["Cl", "18h", 0.166, 0.834, 0.2073]], "relaxed_in": "r²SCAN+rVV10", "starting_structure": "a calculated one from the Open Quantum Materials Database"}, "ground_state": {"method": "r²SCAN+rVV10", "program": "dft", "energy_above_hull_meV_per_atom": 0, "magnetic_order": "none"}, "notes_on_the_results": {"notes": ["The Born charges, as means over directions and each element's atoms, are 1.31 for Cs, 3.90 for Bi, 2.96 for Cd and −1.33 for Cl. A line's dipole needn't follow from the mean Born charges, since their principal values run from −2.73 to −0.70 for Cl.", "The lowest vibration at Γ, at 14 cm⁻¹, is too near zero to tell whether the crystal would distort."]}, "run_times": {"this_property": ["r²SCAN+rVV10 finite-difference Γ-point phonons with their ground state (19 atoms, 25 k-points): 96 s on 16 vCPUs (AMD EPYC).", "r²SCAN DFPT permittivity and Born charges with their ground state (19 atoms, 25 k-points, further k-points of its own for the field's response): 31 s on 16 vCPUs (AMD EPYC).", "Together these used 34 vCPU-minutes."]}}